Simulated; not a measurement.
{"formula": "Y3PdSi2", "space_group": "Pnma", "property": "Bader charges", "method": {"name": "r²SCAN, with Bader's analysis of the density", "program": "our DFT code", "known_error": "In our tests on over 100 crystals, our DFT code's and VASP's mean charges of an element differed by 0.01 e in the median, and by about 0.3 e at most, in perchlorates, where our DFT code's match a calculation with all the electrons."}, "notes": ["Sites are numbered by element in the order of the structure's list, and are given only where an element's atoms differ by 0.05 e or more.", "A Bader charge is not an oxidation state: in a salt it's usually smaller, and in an alloy it also counts how the atoms share the space.", "Our own script averages the atoms' charges, and gives any maximum of the density on a bond between two like atoms of a non-metal or metalloid to those atoms.", "Electrons between the atoms, as in an electride, count as an atom's unless the density has a maximum there."], "caution": "The crystal's structure or ground state is in some doubt; see the notes after the results.", "values": {"mean_charges_e": {"Y": 1.61, "Pd": -1.43, "Si": -1.69}, "charges_of_unlike_sites_e": {"Y1": 1.65, "Y2": 1.59, "Y3": 1.58, "Si1": -1.9, "Si2": -1.48}, "mean_basin_volumes_Å3": {"Y": 17.3, "Pd": 24.2, "Si": 30.7}}, "structure": {"cell": {"a": 11.467, "b": 4.232, "c": 11.343}, "sites": [["Y", "4c", 0.0563, 0.25, 0.1248], ["Y", "4c", 0.2138, 0.25, 0.8053], ["Y", "4c", 0.378, 0.25, 0.0601], ["Pd", "4c", 0.1276, 0.25, 0.3696], ["Si", "4c", 0.3094, 0.25, 0.4989], ["Si", "4c", 0.4831, 0.25, 0.812]], "relaxed_in": "r²SCAN", "starting_structure": "a calculated one from the Alexandria database"}, "ground_state": {"method": "r²SCAN", "program": "our DFT code", "energy_above_hull_meV_per_atom": 6, "magnetic_order": "ferromagnetic", "kind_of_order_is_decided_in_this_method": false}, "notes_on_the_results": {"notes": ["The remaining notes are on the crystal's structure and ground state.", "The magnetic order is undecided, since a rougher run with opposed spins, which are slight within the atomic spheres, ended near or below parallel spins and wasn't followed up. DFT often gives a metal weak moments that the real one lacks, so this one's may not be real."]}, "run_times": {"this_property": ["Our DFT code, r²SCAN single point with Bader charges (24 atoms, 144 k-points, spin-polarised): 87 s on 16 vCPUs (AMD EPYC)."]}}